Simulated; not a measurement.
{"formula": "C21H16Cl2O", "space_group": "C2/c", "property": "Bader charges", "method": {"name": "r²SCAN+rVV10, with Bader's analysis of the density", "program": "our DFT code", "known_error": "In our tests on over 100 crystals, our DFT code's and VASP's mean charges of an element differed by 0.01 e in the median, and by about 0.3 e at most, in perchlorates, where our DFT code's match a calculation with all the electrons."}, "notes": ["Sites are numbered by element in the order of the structure's list, and are given only where an element's atoms differ by 0.05 e or more.", "A Bader charge is not an oxidation state: in a salt it's usually smaller, and in an alloy it also counts how the atoms share the space.", "Our own script averages the atoms' charges, and gives any maximum of the density on a bond between two like atoms of a non-metal or metalloid to those atoms."], "caution": "The crystal's structure or ground state is in some doubt; see the notes after the results.", "values": {"mean_charges_e": {"C": 0.03, "H": 0.06, "O": -1.18, "Cl": -0.25}, "charges_of_unlike_sites_e": {"C1": -0.02, "C2": -0.01, "C3": 0.94, "C4": -0.06, "C5": -0.03, "C6": -0.01, "C7": -0.03, "C8": -0.01, "C9": -0.04, "C10": 0.03, "C11": 0.03, "C12": 0.01, "H1": 0.1, "H2": 0.06, "H3": 0.05, "H4": 0.08, "H5": 0.09, "H6": 0.02, "H7": 0.02, "H8": 0.08}, "mean_basin_volumes_Å3": {"C": 10.1, "H": 6.2, "O": 19.0, "Cl": 30.3}}, "structure": {"cell": {"a": 19.74, "b": 10.766, "c": 7.497, "beta": 89.77}, "sites": [["C", "4e", 0, 0.0049, 0.25], ["C", "4e", 0, 0.1349, 0.25], ["C", "4e", 0, 0.4023, 0.25], ["C", "8f", 0.0565, 0.2052, 0.1824], ["C", "8f", 0.0571, 0.3314, 0.1775], ["C", "8f", 0.0632, 0.0666, 0.7399], ["C", "8f", 0.065, 0.1832, 0.6555], ["C", "8f", 0.1136, 0.4033, 0.0942], ["C", "8f", 0.1232, 0.0243, 0.8204], ["C", "8f", 0.1236, 0.2533, 0.6485], ["C", "8f", 0.1817, 0.2085, 0.7301], ["C", "8f", 0.1821, 0.0943, 0.8165], ["H", "8f", 0.02, 0.2199, 0.5926], ["H", "8f", 0.0983, 0.1553, 0.1216], ["H", "8f", 0.0937, 0.4611, -0.0136], ["H", "8f", 0.123, 0.0625, 0.3933], ["H", "8f", 0.1237, 0.3423, 0.582], ["H", "8f", 0.1368, 0.4656, 0.1919], ["H", "8f", 0.1524, 0.3417, 0.0408], ["H", "8f", 0.2274, 0.062, 0.8829], ["O", "4e", 0, 0.5177, 0.25], ["Cl", "8f", 0.246, 0.2004, 0.2695]], "relaxed_in": "r²SCAN+rVV10", "starting_structure": "a measured one from the Crystallography Open Database"}, "ground_state": {"method": "r²SCAN+rVV10", "program": "our DFT code", "energy_above_hull_meV_per_atom": 189, "magnetic_order": "none"}, "notes_on_the_results": {"notes": ["The basins leave out 2% of the cell, where the density is under 0.001 electrons per bohr³.", "The remaining notes are on the crystal's structure and ground state.", "In our tests on crystals of molecules, so narrow a gap in r²SCAN+rVV10 was typically 25 to 40% narrower than HSE06's, which may itself be too narrow."]}, "run_times": {"this_property": ["Our DFT code, r²SCAN+rVV10 single point with Bader charges (80 atoms, 48 k-points): 41 s on 16 vCPUs (Intel Xeon)."]}}